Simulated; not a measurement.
{"formula": "LiYbSb", "space_group": "Pnma", "property": "dilute substitutional solute", "of": {"solute": "Al"}, "method": {"name": "r²SCAN supercell, relaxed in a fixed cell and corrected for its strain", "program": "dft", "known_error": "In pure non-magnetic metals, plain r²SCAN missed 22 measured heats of solution by 0.13 eV on average and up to 0.5, 32 changes of volume by 0.6 Å³ and up to 3.8, with transition metals' the worst, and 18 bindings with a vacancy by 0.07 eV and up to 0.2, and all three heats at saturation were 0.3 to 0.7 eV too high; no compound was checked."}, "notes": ["One atom of Al took the place of one of Sb or Yb or Li in a supercell of 48 atoms that repeats every 11.1 Å, and the atoms were relaxed in the fixed cell. Each of three unlike sites was calculated.", "The values leave out spin–orbit coupling.", "The remaining notes are on the crystal's structure and ground state.", "r²SCAN binds trivalent Yb too weakly, by about 0.6 eV for each Yb atom beyond its usual error, and divalent YbCl₂ by 0.4, in our tests against measurement."], "caution": "The crystal's structure or ground state is in some doubt; see the notes after the results.", "values": {"replaces": "Sb", "heat_of_solution_from_its_element_eV": -0.47, "chemical_potential_of_the_replaced_atom_for_that_heat_from_its_element_eV": -3.17, "heat_of_solution_at_saturation_eV": 0.29, "change_of_volume_Å3_per_solute_atom": -0.3}, "structure": {"cell": {"a": 7.495, "b": 4.609, "c": 8.221}, "sites": [["Li", "4c", 0.1583, 0.25, 0.0741], ["Yb", "4c", 0.009, 0.25, 0.7072], ["Sb", "4c", 0.267, 0.25, 0.4033]], "relaxed_in": "r²SCAN", "starting_structure": "a calculated one from the Materials Project"}, "ground_state": {"method": "r²SCAN", "program": "dft", "energy_above_hull_meV_per_atom": 0, "magnetic_order": "none"}, "notes_on_the_results": {"notes": ["Its heat of solution on Sb is −0.47 eV, counted from fcc Al (space group Fm-3m), so dissolving it gives off heat. That is for the growth of the host that favours the solute most, with a chemical potential, counted from the element at 0 K, of −3.17 eV for Sb, in equilibrium with elemental Li and elemental Yb. The heat would be 0.66 eV on Yb and 1.29 eV on Li, in the growth that favours each. So those differences needn't be site preferences. The Al prefers the site of Sb to that of Li by 2.58 eV where the host is grown poorest in Sb, and the site of Yb to that of Li by 0.63 eV where it is poorest in Yb or Li. At saturation the heat on Sb is 0.29 eV, with chemical potentials, counted from the elements at 0 K, of −0.71 eV for Al and −3.12 eV for Sb, in equilibrium with elemental Li, solid YbAl₂ from the Materials Project and solid Yb₈Al₃ (structure by analogy). That heat depends on how stable solid Yb₈Al₃ really is, for which only a predicted structure was used. The higher the heat at saturation, the less dissolves.", "With the Al on Sb, relaxing moves the nearest atoms: 4 Li by 0.04 Å inwards; 5 Yb by 0.10 Å inwards on average. The Al stays on the site, and as nearest neighbours has 4 Li at 2.72 to 2.88 Å and 5 Yb at 3.05 to 3.19 Å. By the cell's stress and the host's bulk modulus, each atom of Al would shrink the crystal by 0.3 Å³, or 1% of a mean atom's volume. The Al itself has next to no moment. The cell has a net moment of 1.44 μB. The host's largest moments, up to 0.18 μB, are on 3 Yb at 3.2 Å and 2 Yb at 3.3 Å from the solute's site. The heat is that of this magnetic state, though a real metal may screen such moments, and the functional may overstate them.", "On Yb the Al would change the volume by −0.7 Å³, and has 6 Li at 2.89 to 3.57 Å, 6 Sb at 2.92 to 4.04 Å and 4 Yb at 3.60 to 3.93 Å. On Li it would change the volume by +0.4 Å³, and has 4 Sb at 2.82 to 3.26 Å and 6 Yb at 3.17 to 3.39 Å.", "No site between the atoms was calculated. Each cell was relaxed again after the Al had been pushed 0.3 Å off its place, so that no symmetry could hold it. That gained no more than 0.02 eV. A lower form may still have been missed. Zero-point motion and the entropy of vibrations are left out.", "The remaining notes are on the crystal's structure and ground state.", "r²SCAN puts ytterbium's filled 4f states too high, which often closes a gap. In that functional the crystal's electrons nearly fill whole bands, so the real one may well be a semiconductor.", "Spin–orbit coupling takes the ground state's density of states at the Fermi level from 0.26 to 5.15 per eV per atom. So large a change may come from a sharp peak, and is then unreliable."]}, "run_times": {"this_property": ["Choice of a supercell: 3 s on 16 vCPUs (AMD EPYC).", "r²SCAN single point, 9 runs: from 10 s (12 atoms, 512 k-points) to 3.8 min (48 atoms, 16 k-points, spin-polarised) on 16 vCPUs, summing to 18 min.", "r²SCAN relaxation in a fixed cell, 10 runs (48 atoms, 16 k-points): from 25 s (4 steps) to 3.4 min (spin-polarised, 4 steps) on 16 vCPUs, summing to 15 min.", "Together these used 8.9 vCPU-hours.", "Its runs, timed or not, include those on the perfect crystal, but not any shared ones behind its elements' energies and its competing phases."]}}